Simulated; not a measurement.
{"formula": "CuRuO4", "space_group": "I4_1/a", "property": "band gap", "method": {"name": "HSE06, without phonons or spin–orbit coupling", "program": "dft", "known_error": "In our tests HSE06 closed several narrow gaps, of up to 0.3 eV, and an optical one of 0.75 eV. A zero can also be false where the real crystal has a lower symmetry."}, "notes": ["The calculation keeps the crystal's symmetry, so it could miss a gap that needs orbitals or charges to order, or atoms to pair.", "The remaining notes are on the crystal's structure and ground state.", "r²SCAN binds monovalent Cu in oxides too weakly against divalent Cu and the metal, by about 0.1 eV for each Cu atom in our test against measurement. So it makes Cu₂O unstable against CuO and Cu, though the real one is stable."], "caution": "The crystal's structure or ground state is in some doubt; see the notes after the results.", "structure": {"origin_choice": 2, "cell": {"a": 4.666, "c": 12.334}, "sites": [["Cu", "4a", 0, 0.25, 0.125], ["Ru", "4b", 0, 0.25, 0.625], ["O", "16f", 0.2146, -0.0014, 0.6939]], "relaxed_in": "r²SCAN+rVV10", "starting_structure": "a calculated one from the Alexandria database"}, "values": {"band_gap_eV": 0.0}, "ground_state": {"method": "r²SCAN+rVV10", "program": "dft", "energy_above_hull_meV_per_atom": 163, "band_gap_eV": 0.0, "magnetic_order": "none"}, "notes_on_the_results": {"notes": ["The remaining notes are on the crystal's structure and ground state.", "The crystal's relaxation moved far from the starting structure.", "Another structure of this formula, one from Alexandria in space group Pnc2, lies 133 meV per atom below the crystal."]}, "run_times": {"this_property": ["HSE06 single point with band energies (12 atoms, 128 k-points, bands at 1 k-point): 19 s on 16 vCPUs (AMD EPYC).", "HSE06 single point (12 atoms, 128 k-points): 18 s on 16 vCPUs (AMD EPYC).", "Together these used 9.9 vCPU-minutes."]}}